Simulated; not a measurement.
{"property": "capture of carriers at a defect's level", "host": "β-Si₃N₄", "formula": "Si3N4", "space_group": "P6_3/m", "defect": "Sb on a site of Si", "symbol": "Sb_Si", "level": "(-1/-2)", "series": ["Capture at the levels of Sb_Si in β-Si₃N₄", "Capture at the (-1/-2) level of Sb_Si in β-Si₃N₄, alone and with a neighbouring defect", "Capture at the (-1/-2) level of defects on a site of Si in β-Si₃N₄", "Capture at the (-1/-2) level of Sb on a cation's site, in several hosts"], "method": "Every value is calculated by DFT, and not measured, in our plane-wave PAW DFT code. Each is under its method's name: the screened hybrid HSE06; DD-r²SCAN, which is r²SCAN with a share of 1/ε∞ = 0.248 of unscreened exact exchange; the middle-range hybrid HISS; or plain r²SCAN, whose gap is too narrow. The cell has 168 sites, on r²SCAN's lattice, with one mean-value k-point and smooth cutoffs centred on 480 eV (HSE06 and HISS) and 510 eV (DD-r²SCAN and r²SCAN). Each charge's start came from a search of many sites, shapes and spins in r²SCAN and HSE06. HSE06 relaxed those starts. To find two states that a downhill path joins, one charge's structure is then given the other charge and relaxed. Each method relaxed both states at those spins, and followed each along the line through the minima, with closed shells kept unpolarised. Lower electronic states were searched for at both minima's structures, and not at the other points. The points take a looser SCF tolerance than the default, which moved a test's energy by under 0.2 meV. Where the carrier leaves its orbital on the defect, the difference of the two curves is extended as a straight line. Levels have Kumagai and Oba's correction (Phys. Rev. B 89, 195205), and count from that method's own band edges. The ions beyond the cell are added, as a second vibration that a point charge displaces, to the relaxation energies, Huang–Rhys factors, light, barriers and cross-sections. Cross-sections follow Alkauskas, Yan and Van de Walle (Phys. Rev. B 90, 075202), on each method's anharmonic curves. All take HSE06's electron–phonon coupling with the bands within 26 meV of the edge, uncorrected for the cell's charge, and a point charge's Sommerfeld factor at HSE06's harmonic mean mass. That analysis is by our own code. There is no spin–orbit coupling, dispersion term, vibrational entropy or narrowing of the gap by vibrations.", "lab_check": {"result": "This kind missed most of the marks that were set before it was compared with measurements. Only its levels passed. The figures are HSE06's, mostly for Si, Ge and GaN, and no gate oxide or silicon nitride was checked.", "levels": "Passed in HSE06 and DD-r²SCAN, and missed in the other two. 55 of 57 were found, and missed by 0.13 eV on average (10% of the gap), and by up to 0.67. DD-r²SCAN's missed by 0.13, HISS's by 0.18 and r²SCAN's by 0.28. Differences within a host missed by 0.14 eV, which is 90% of their mean size, though those over 0.2 eV had the right sign in 93% of pairs. The only three in oxides (Ga₂O₃ and ZnO) were all about 0.4 eV too shallow (34 to 71% of their depth). HSE06's gaps of GaN and AlN are 8% too narrow, and the other hybrids' 5 to 16% too wide. Oxides' gaps may be further off.", "relaxation_energies": "Missed. 20 were too large by 0.17 eV on average (53% of the measured mean), as an offset and not a factor, and the other hybrids' were larger still. In GaN about 0.07 eV of that comes from how the measured ones are defined. Changes within a host were good to 28%, and those over 0.1 eV had the right sign in 96% of pairs. Ten phonon energies were 37% too low, largely as they leave out the ions beyond the cell.", "light": "Missed. All 16 energies were too low, by 0.45 eV on average (17%; DD-r²SCAN's missed by 12% and HISS's by 11%) and by up to 1.3 in ZnO, though changes over 0.2 eV within a host all had the right sign. Ten widths in GaN were within 11% on average, but their order was unreliable.", "cross_sections": "Missed badly. 30 of 44 got a value. The 16 that release under three times their relaxation energy were off by a median factor of 10, and by up to 10⁵. The other 14 were off by a median factor of about 6,000, and by up to 10¹⁰ or more, nearly all too low, as were all 7 at attractive centres.", "barriers": "Missed. The cross-sections' own had a value for only 11, which missed by 0.02 eV on average, or as much as their size. Of the 16 classical barriers on the curves, 8 were under 0.1 eV, and the rest were 0.12 to 2.3 eV. So a high barrier or a small cross-section here doesn't show that the real capture is slow."}, "known_error": "A random sample, of 69 levels of 25 defects, was repeated in HSE06 in a cell about twice as large, at one k-point. In gaps over 2 eV the levels moved by 0.3% of the gap on average, the relaxation energies by 1.5% of their mean and the barriers by 5% of theirs. In narrower gaps those were 1.3%, 7% and 27%, the last mostly in a few cases. Cross-sections typically moved under twofold, but at worst by over 10⁵ (in Ge). By the later, fuller set of those repeats, about one in nine distances between the minima, and one in seven Huang–Rhys factors, moved by 10% or more. Searching 26 crossings in all coordinates changed their barriers by about 20% of their mean, and lowered 5 by over 0.1 eV. In a small cell, VASP's HSE06 repeated 172 sums of the two relaxation energies to 0.3% of their mean in the wider gaps, and to 0.5% in the narrower. In one more it ended in another electronic state, and was 55% higher. A barrier that rests on an extended curve is rough. Searching 47 defects again, with three times the random moves, found a state that was over 0.1 eV lower at 5 of their 154 stable charges (3%), all in oxides.", "definitions": "Q is the mass-weighted distance along the straight line from the higher charge's minimum (x = 0) to the lower's (x = 1). A charge's relaxation energy is its energy at the other's structure above its own minimum. Its phonon energy is from the cell's curvature along Q about that minimum, and its Huang–Rhys factor counts the phonons in its relaxation. A barrier on the curves is the least classical energy at which the two states meet, with the carrier at its band's edge. Tunnelling or a crossing off the line can make a real activation energy far lower, and a repulsive centre's field adds to it. Marcus's is (released − λ)²/4λ, for the mean relaxation energy λ, where the two are within twofold. A capture is inverted if it releases more than the final charge's relaxation energy. Light's energies are vertical ones, between the level and that band's edge. They're given where they lie in the gap and both charges keep the carrier on the defect, and don't show that it glows. A width is at half height, for a Gaussian. It takes one vibration along the line for all those in the cell, and so is narrower than they would give wherever soft and stiff ones both take part. A cross-section is for direct capture by many phonons alone, into one final structure, and is the coefficient over √(3kT/m), with the density-of-states mass. It leaves out capture through excited or hydrogen-like states, other vibrations, Auger capture and light, so a real one can be far larger. The carrier is taken to be in its band, though many oxides trap holes by themselves. A host's atom between the sites, with an empty site beside it, has sometimes just swung aside by about 1 Å, with its bonds whole. A small v is a vacancy.", "notes_with_values_in_HSE06_unless_they_name_another_method": ["Some of these results are doubtful; see the notes after them."], "band_gap_eV": {"HSE06": 5.77, "DD-r²SCAN": 6.95, "HISS": 6.62, "r²SCAN": 4.99}, "level_above_valence_band_eV": {"HSE06": 5.05, "DD-r²SCAN": 5.63, "HISS": 5.71, "r²SCAN": 4.35}, "distance_between_the_minima_u½Å": {"HSE06": 2.35, "DD-r²SCAN": 2.42, "HISS": 2.63, "r²SCAN": 2.35}, "longest_move_of_an_atom_Å": {"HSE06": 0.18, "DD-r²SCAN": 0.19, "HISS": 0.21, "r²SCAN": 0.18}, "part_of_each_relaxation_energy_from_ions_beyond_the_cell_eV": 0.21, "states": [{"charge": -1, "net_spin_μB": 0, "structure_in_HSE06": "One Sb lies between the sites, with 4 N at 2.03 to 2.53 Å. A 4-fold site of Si is empty, 1.69 Å from the Sb.", "relaxation_energy_eV": {"HSE06": 1.06, "DD-r²SCAN": 1.12, "HISS": 1.23, "r²SCAN": 1.03}, "phonon_energy_meV": {"HSE06": 39, "DD-r²SCAN": 39, "HISS": 40, "r²SCAN": 38}, "Huang_Rhys_factor": {"HSE06": 24.0, "DD-r²SCAN": 25.0, "HISS": 27.0, "r²SCAN": 23.0}}, {"charge": -2, "net_spin_μB": 1, "structure_in_HSE06": "One Sb lies between the sites, with 4 N at 2.06 to 2.54 Å. A 4-fold site of Si is empty, 1.86 Å from the Sb.", "relaxation_energy_eV": {"HSE06": 0.98, "DD-r²SCAN": 1.05, "HISS": 1.06, "r²SCAN": 0.96}, "phonon_energy_meV": {"HSE06": 33, "DD-r²SCAN": 33, "HISS": 31, "r²SCAN": 32}, "Huang_Rhys_factor": {"HSE06": 25.0, "DD-r²SCAN": 27.0, "HISS": 30.0, "r²SCAN": 25.0}}], "electron_capture": {"reaction": "Sb_Si(-1) + e⁻ → Sb_Si(-2)", "centre": "repulsive", "energy_released_eV": {"HSE06": 0.72, "DD-r²SCAN": 1.32, "HISS": 0.92, "r²SCAN": 0.64}, "barrier_on_the_curves_eV": {"HSE06": 0.02, "DD-r²SCAN": 0.02, "HISS": 0.01, "r²SCAN": 0.03}, "Marcus's_barrier_eV": {"HSE06": 0.02, "DD-r²SCAN": 0.01, "HISS": 0.01, "r²SCAN": 0.03}, "emitted_light_eV": {"DD-r²SCAN": 0.26}, "absorbed_light_that_frees_the_carrier_eV": {"HSE06": 1.78, "DD-r²SCAN": 2.44, "HISS": 2.15, "r²SCAN": 1.67}, "direct_multiphonon_cross_section_at_300_K_cm²": {"HSE06": 4.8e-21, "DD-r²SCAN": 6.3e-21, "HISS": 9.7e-21, "r²SCAN": 3.4e-21}, "its_range_among_the_hybrids_in_decades": 0.3, "in_HSE06": {"coupling_eV_per_u½Å": 0.0007, "coupling_taken_at": "Sb_Si(-2)", "Sommerfeld_factor_at_300_K": 0.0019, "coefficient_at_300_K_cm³_per_s": 6.7e-14, "cross_section_cm²": {"150 K": 7.7e-22, "450 K": 1.1e-20}, "its_activation_energy_near_300_K_eV": 0.06}}, "hole_capture": {"reaction": "Sb_Si(-2) + h⁺ → Sb_Si(-1)", "centre": "attractive", "energy_released_eV": {"HSE06": 5.05, "DD-r²SCAN": 5.63, "HISS": 5.71, "r²SCAN": 4.35}, "barrier_on_the_curves_eV": {"HSE06": "over 2.5", "DD-r²SCAN": "over 2.5", "HISS": "over 2.5", "r²SCAN": "over 2.5"}, "Marcus's_barrier_eV": {"HSE06": "over 2.5", "DD-r²SCAN": "over 2.5", "HISS": "over 2.5", "r²SCAN": "over 2.5"}, "emitted_light_eV": {"HSE06": 3.99, "DD-r²SCAN": 4.51, "HISS": 4.47, "r²SCAN": 3.32}, "its_width_at_0_K_eV": {"HSE06": 0.55, "DD-r²SCAN": 0.56, "HISS": 0.58, "r²SCAN": 0.55}, "absorbed_light_that_frees_the_carrier_eV": {"DD-r²SCAN": 6.69}, "doubts_on_the_cross_section": "In HSE06 the capture releases over three times its relaxation energy, where one vibration gives far too little, and other routes usually take over. An attractive centre often captures much faster through its hydrogen-like states.", "direct_multiphonon_cross_section_at_300_K_cm²": {"HSE06": "under 1e-24", "DD-r²SCAN": "under 1e-24", "HISS": "under 1e-24", "r²SCAN": "under 1e-24"}, "in_HSE06": {"coupling_eV_per_u½Å": 0.0042, "coupling_taken_at": "Sb_Si(-1)", "Sommerfeld_factor_at_300_K": 41.0}}, "agreement_between_methods": {"the_level_lies": {"in the gap's upper half": "HSE06, DD-r²SCAN, HISS and r²SCAN"}, "the_lower_barrier_on_the_curves_is": {"the electron's": "HSE06, DD-r²SCAN, HISS and r²SCAN"}, "the_electron's_capture_is": {"not inverted": "HSE06, HISS and r²SCAN", "inverted": "DD-r²SCAN"}, "the_hole's_capture_is": {"inverted": "HSE06, DD-r²SCAN, HISS and r²SCAN"}, "range_of_λ_among_the_hybrids_as_percent_of_its_mean": 12}, "atoms_in_HSE06": {"orbital_that_takes_the_carrier": "By Löwdin's projections at x = 0.5 and one k-point, which can make like atoms differ, it has 57% on Sb1 (mostly p), 10% on N2 (mostly p) and 9% on N3 (mostly p), and 2% on the half of the atoms that is furthest from the defect.", "bonds_and_near_distances_that_change_most_Å_from_-1_to_-2": ["Sb1–N2 2.054 → 2.268", "N3–Sb1 2.055 → 2.241", "Si3–N2 1.710 → 1.673", "N3–Si2 1.710 → 1.677", "Si1–N2 1.710 → 1.678", "N4–Sb1 2.029 → 2.061"], "columns": "atom | place at x = 0, in Å from the defect's middle | move to x = 1, in Å | moments at x = 0 and 1, in μB | Bader charges likewise", "nearest_atoms": ["Sb1 | -0.75 0.39 0.00 | -0.18 0.03 -0.01 | 0.00 0.46 | 1.71 1.17", "N1 | 2.19 -1.48 0.00 | 0.03 -0.02 0.00 | 0.00 0.00 | -2.30 -2.30", "N2 | 0.58 0.70 1.53 | 0.14 -0.01 -0.02 | 0.00 0.08 | -2.16 -2.21", "N3 | 0.58 0.70 -1.53 | 0.13 -0.01 0.02 | 0.00 0.08 | -2.16 -2.20", "N4 | -0.72 -1.64 0.00 | -0.01 0.00 0.00 | 0.00 0.02 | -2.17 -2.20", "Si1 | 0.72 -0.37 2.85 | 0.03 0.02 -0.03 | 0.00 0.02 | 3.19 3.18", "Si2 | 0.60 2.41 -1.51 | 0.01 -0.04 0.01 | 0.00 0.01 | 3.19 3.18", "Si3 | 0.60 2.41 1.52 | 0.01 -0.05 -0.01 | 0.00 0.01 | 3.19 3.18"]}, "curves_in_HSE06": {"columns": "x | Q in u½Å | the cell's energy in eV above its own minimum, of Sb_Si(-1) | of Sb_Si(-2). Brackets mark a point that the curve leaves out, as one charge's electrons are changing their state there or before it, and a dash one that wasn't obtained.", "points": ["-1.52 | -3.56 | 2.596 | –", "-1.13 | -2.65 | 1.407 | –", "-0.76 | -1.77 | 0.613 | (2.136)", "-0.39 | -0.91 | 0.155 | (1.481)", "0.00 | 0.00 | 0.000 | 0.774", "0.25 | 0.59 | 0.060 | 0.430", "0.50 | 1.17 | 0.230 | 0.188", "0.75 | 1.76 | 0.498 | 0.046", "1.00 | 2.35 | 0.851 | 0.000", "1.43 | 3.36 | 1.635 | 0.128", "1.95 | 4.57 | 2.777 | 0.575", "2.52 | 5.90 | 4.228 | 1.369", "3.16 | 7.40 | 6.029 | 2.567"]}, "host_crystal": {"primitive_cell_Å": ["0.0000 0.0000 -2.9061", "3.8027 -6.5865 0.0000", "-7.6055 0.0000 0.0000"], "supercell_matrix": [[0, 2, 1], [0, 1, -1], [-4, -1, 0]], "nearest_image_Å": 13.2, "means_over_directions_in_r²SCAN": {"optical_permittivity": 4.02, "static_permittivity": 7.75, "mean_longitudinal_optical_phonon_meV": 130}, "masses_of_one_band_and_valley_in_HSE06": {"electron": {"density_of_states": 0.71, "harmonic_mean": 0.47}, "hole": {"density_of_states": 1.0, "harmonic_mean": 0.96}}}, "notes_on_the_results": {"notes_with_values_in_HSE06_unless_they_name_another_method": ["In Sb_Si(-1), Sb has left its site.", "In Sb_Si(-2), Sb has left its site."]}, "run_times": ["HSE06 relaxation and search for lower electronic states in our DFT code, 3 runs (168 atoms): 14 to 21 s each on one H200.", "HSE06 in our DFT code: both charges' relaxations, the points of both curves, and the searches for lower electronic states (168 atoms): 123 s on one H200.", "HSE06 relaxation of the perfect supercell, and band edges in the primitive cell, in our DFT code (168 atoms): 27 s on one H200.", "HSE06 electron–phonon couplings with the band edges in our DFT code (168 atoms): 103 s on one H200.", "DD-r²SCAN in our DFT code: both charges' relaxations, the points of both curves, and the searches for lower electronic states (168 atoms): 135 s on one H200.", "DD-r²SCAN relaxation of the perfect supercell, and band edges in the primitive cell, in our DFT code (168 atoms): 17 s on one H200.", "HISS in our DFT code: both charges' relaxations, the points of both curves, and the searches for lower electronic states (168 atoms): 166 s on one H100.", "HISS relaxation of the perfect supercell, and band edges in the primitive cell, in our DFT code (168 atoms): 37 s on one H200.", "r²SCAN in our DFT code: both charges' relaxations, the points of both curves, and the searches for lower electronic states (168 atoms): 493 s on 32 vCPUs (Intel Xeon).", "r²SCAN relaxation of the perfect supercell, and band edges in the primitive cell, in our DFT code (168 atoms): 12 s on 32 vCPUs (AMD EPYC)."]}